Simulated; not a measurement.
{"formula": "Fe3Co5", "space_group": "I4mm", "property": "magnetic ground state among collinear orders", "method": {"name": "r²SCAN", "program": "dft", "known_error": "On metals of V to Ni other than oxides and halides in our tests, it told rightly whether a magnet has a net moment or is an antiferromagnet in 82 of 96, made strong magnets' net moments 14% too large on average, and gave moments to 13 of 22 that have no magnetic order. Its competing phases and elements may have used any of our builds. Put on one zero, their energies agreed within 0.13 meV per atom in nine of ten, but about one magnetic run in fifty ended in another state."}, "notes": ["The moments are spins alone, and a site's is that within a sphere whose radius is about 0.4 of its atom's shortest bond.", "A label such as Fe1 counts that element's sites, in the structure's order.", "Moments that are too large can reverse the polarisation's sign, as they do in iron.", "r²SCAN puts the magnetic metals Cr, Fe and Co too low in energy beside many of their compounds, so one that has been made can seem unstable, most of all where that element is among its competing phases.", "In our tests r²SCAN made most magnetic metals' net moments too large, a few by over half. A weak moment can be several times too large, and even a large one may not be real."], "caution": "Some of these results are doubtful; see the notes after them.", "structure": {"cell": {"a": 3.983, "c": 11.387}, "sites": [["Fe", "2a", 0, 0, 0], ["Fe", "4b", 0, 0.5, 0.1323], ["Co", "2a", 0, 0, 0.2558], ["Co", "2a", 0, 0, 0.5048], ["Co", "2a", 0, 0, 0.7541], ["Co", "4b", 0, 0.5, 0.3813]], "relaxed_in": "r²SCAN", "starting_structure": "a calculated one from the Alexandria database"}, "values": {"magnetic_order": "ferromagnetic", "kind_of_order_is_decided_in_this_method": true, "net_moment_μB_per_formula_unit": 17.96, "magnetisation_T": 2.32, "site_moments_μB": {"Fe1": 2.87, "Fe2": 2.96, "Co1": 2.02, "Co2": 2.04, "Co3": 1.98, "Co4": 2.04}, "spin_polarisation_at_fermi_level_percent": -62, "list_of_orders": [{"order": "parallel spins", "energy_meV_per_magnetic_atom": 0}, {"order": "spins opposed in none of the Co4–Fe1 pairs at 2.41 Å, none of the Co1–Fe2 pairs at 2.44 Å, none of the Co2–Co4 pairs at 2.44 Å, all of the Co1–Co4 pairs at 2.45 Å and none of the Co2–Fe2 pairs at 2.46 Å", "energy_meV_per_magnetic_atom": 159}, {"order": "spins opposed in none of the Co4–Fe1 pairs at 2.41 Å, none of the Co1–Fe2 pairs at 2.44 Å, all of the Co2–Co4 pairs at 2.44 Å, none of the Co1–Co4 pairs at 2.45 Å and none of the Co2–Fe2 pairs at 2.46 Å", "energy_meV_per_magnetic_atom": 170}, {"order": "spins opposed in all of the Co4–Fe1 pairs at 2.41 Å, none of the Co1–Fe2 pairs at 2.44 Å, none of the Co2–Co4 pairs at 2.44 Å, none of the Co1–Co4 pairs at 2.45 Å and none of the Co2–Fe2 pairs at 2.46 Å", "energy_meV_per_magnetic_atom": 214}, {"order": "Co opposed to Fe (spins opposed in all of the Co4–Fe1 pairs at 2.41 Å, all of the Co1–Fe2 pairs at 2.44 Å, none of the Co2–Co4 pairs at 2.44 Å, none of the Co1–Co4 pairs at 2.45 Å and all of the Co2–Fe2 pairs at 2.46 Å)", "energy_meV_per_magnetic_atom": 425}]}, "ground_state": {"method": "r²SCAN", "program": "dft", "energy_above_hull_meV_per_atom": 58}, "notes_on_the_results": {"notes": ["By their coarse meshes of k-points, the list's energies can be several meV off.", "The polarisation is averaged over about 0.1 eV, and is negative since it favours the minority spin.", "Another structure of this formula, one from Alexandria in space group Cmmm, lies 44 meV per atom below the crystal.", "This is the lowest state found from 46 collinear starts. The list's distances and energies, per Fe or Co atom, are from rougher runs with fewer k-points, on the structure relaxed from parallel spins. With the two compared states relaxed and with the full k-points, the best other state lies 148 meV per Fe or Co atom higher. The list leaves out further states, from +177 up."]}}